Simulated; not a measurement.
{"formula": "Y2ZnSi2", "space_group": "P4/mbm", "property": "orbital make-up of the electronic states", "method": {"name": "r²SCAN, with Löwdin's projections of the states", "program": "our DFT code", "known_error": "In our tests on 61 crystals, our DFT code and VASP agreed within 0.05 eV on a centre and 1 point on a share nine times in ten, but another choice of orbitals often changes a share by 10 to 60% of itself, and typically moves a centre by 0.1 eV, or by 0.3 for an early metal's d and 0.7 for a metal's p."}, "notes": ["Our DFT code projects the states on free atoms' orbitals, made orthogonal by Löwdin's method, and our own script averages over energy, so counts and shares are approximate.", "A shell's centre is the mean energy of the middle 80% of its filled states, over all its element's atoms, and its marks are the means around their 10% and 90% points. Its count includes its share of the bonds, so a formally empty shell has one too.", "In our tests against measurement (in arXiv:1505.05245 and arXiv:2007.11150), r²SCAN put the d states of Zn and Cd 1.6 to 3.2 eV too high.", "Energies are from the Fermi level, and states are counted down to −17 eV. A shell may have gaps between its marks, so its centre is a mean and needn't be a level. Weight in a distant band can pull a mark far out, and the centre too.", "Densities of states are of both spins, and are converged to about 5%, except beside narrow peaks and in dips. Those at the Fermi level are averaged over about 0.1 eV, so beside a steep edge they take in its tail.", "The rest of the states lies in shells that aren't named, such as most elements' outer s, or in no orbital, as between the atoms. Most metals' empty p shells aren't projected on, so their neighbours' counts and shares take in part of that weight.", "The d shell of Y is wide enough to take in part of the neighbours' states, so its weight in the filled states and at the Fermi level can be too high."], "structure": {"cell": {"a": 6.891, "c": 4.277}, "sites": [["Y", "4g", 0.1775, 0.6775, 0], ["Zn", "2b", 0, 0, 0.5], ["Si", "4h", 0.3789, 0.8789, 0.5]], "relaxed_in": "r²SCAN", "starting_structure": "a calculated one from the Alexandria database"}, "values": {"filled_shells": {"Y 4d": {"electrons_per_atom": 2.3, "centre_eV": -2.36, "lower_mark_eV": -7.0, "upper_mark_eV": -0.5}, "Zn 3d": {"electrons_per_atom": 9.9, "centre_eV": -7.42, "lower_mark_eV": -7.7, "upper_mark_eV": -7.2}, "Si 3p": {"electrons_per_atom": 3.2, "centre_eV": -2.97, "lower_mark_eV": -6.3, "upper_mark_eV": -1.2}}, "states_at_the_fermi_level_per_eV_per_atom": 0.27, "mean_states_per_eV_per_atom_in_ranges_from_the_fermi_level": {"−1.5 to 0 eV": 0.46, "−0.3 to 0 eV": 0.24, "0 to 0.3 eV": 0.31, "0 to 1.5 eV": 0.38}, "shares_at_the_fermi_level_percent": {"Y 4d": 64, "Si 3p": 24, "Zn 3d": 1, "the rest": 11}, "states_at_the_fermi_level_per_eV_per_atom_of_its_element": {"Y 4d": 0.43, "Zn 3d": 0.012, "Si 3p": 0.16}}, "ground_state": {"method": "r²SCAN", "program": "our DFT code", "energy_above_hull_meV_per_atom": 69, "magnetic_order": "none"}, "notes_on_the_results": {"notes": ["Within 1.5 eV of the Fermi level the density of states, per eV and atom and averaged over about 0.1 eV, is highest (0.80) at −1.30 eV. Within 1.5 eV of the Fermi level it is lowest (0.24) at −0.15 eV."]}, "run_times": {"this_property": ["Our DFT code, r²SCAN single point with density of states (10 atoms, 200 k-points, 1,500-point k-mesh for the density of states): 15 s on 16 vCPUs (AMD EPYC)."]}}